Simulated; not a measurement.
{"step": "CH2CCHCCH* → CHCCHCCH* + H*", "face": "Mo(110)", "about": "Part of a network of reactions for the thermal atomic layer deposition of Mo on itself. The slab was cut from the crystal at rev-vdW-DF2's lattice (a = 3.149 Å), and is 6.7 Å thick, with its lowest 50% of atoms held. In rev-vdW-DF2's tests of this slab with Cl, CO and an adatom, a finer k-mesh than the energies' moved an energy of adsorption by up to 0.03 eV (1.5%), a wider cell (where the site was the same) by 0.02 eV (0.8%), and more held layers by 0.02 eV (0.9%), where the percentages are of those energies' mean size. ", "method": "Plane-wave PAW DFT in our DFT code. rev-vdW-DF2 made the structures and vibrations, from starts that learned potentials proposed, and r²SCAN+rVV10, optB88-vdW and RPBE are single points on those structures. optB88-vdW is close kin to rev-vdW-DF2, so their agreement shows little, and RPBE has no dispersion, so it binds large fragments too weakly. A star marks what is adsorbed. Each fragment is alone in its cell on a clean face, where a film that grows is crowded and rough. Energies are electronic, with no zero-point energy unless they say so. The slab is Mo64, with its lowest 32 atoms held, in a cell of 1.12 nm² by 22.5 Å, with a dipole correction. Its k-mesh is 2×2 shifted for structures and 3×3 for energies, which are extrapolated from a Gaussian smearing of 0.2 eV. Each energy had a search for lower electronic states. rev-vdW-DF2's also tested for a magnet, and the other methods have spin only where it found one. Wavenumbers are with the slab held still, so by the reduced mass the stretch of a bond to one of its atoms is too low, by up to about half where that atom is much the lighter. Reactants and products are each at their lowest found, and apart, from runs that aren't among those timed here. Free molecules and solids were relaxed in rev-vdW-DF2 too, in cells and meshes of their own, and each method has one cutoff for them and the slab. Atoms count as bonded within 1.22 times the sum of their covalent radii plus 0.1 Å, and hollows of different stacking aren't told apart.", "search": "The learned potential PET-MAD began 18 scans and 40 guesses with the bonds half made, and refined the lowest, which it also tried at 24 other places. Another learned potential climbed from 32 copies of the lowest tops. DFT tried 3 of the lowest paths, and a lower one may exist. Moves between sites and conformers are taken to be faster than the step. One calculator jumped between all these structures, which is the likely cause of any warning on its trajectory's energy.", "known_errors": ["Against 15 barriers of small molecules on Ru, Rh, Ir and NiAl, derived from measurements (three are those of functionals that match molecular beams, one of them RPBE), the mean absolute error was 0.41 eV (46% of the mean size) in rev-vdW-DF2, 0.50 (55%) in r²SCAN+rVV10, 0.35 (39%) in optB88-vdW and 0.16 (18%) in RPBE. On average rev-vdW-DF2 put the 7 from the gas 0.56 eV (77%) too low, the 5 splittings on the surface 0.29 eV (31%) too low and the 3 recombinations 0.28 eV (22%) too high. In rev-vdW-DF2, 29 differences between them of over 0.2 eV (0.87 on average) were 58% off, and 86% had the right sign. So rev-vdW-DF2 missed our pass mark (0.2 eV and 25%, with differences under 50% off and 85% right in sign). RPBE met it. Trends between faces are barely tested. No measured case had a halogen, a precursor or a large ligand, or was on Mo or a silicide.", "A random 162 steps were searched again on PET-MAD alone, about three times as hard and from another seed. In rev-vdW-DF2 its top was over 0.1 eV lower (about 14% of a typical barrier) in 24, and that much higher in 11. Only 10 of the lower ones were converged saddles that lead to the products, and those were at most 0.5 eV lower.", "As a test of the program alone, VASP made r²SCAN+rVV10 single points on the same structures for 1099 steps of smaller fragments without spin. Its barriers differed from our DFT code's by a mean 0.004 eV (0.6% of their mean size), and by at most 0.03."], "outcome": "The top is a saddle that was converged on DFT's forces, with a negative curvature along its mode. DFT relaxations from its two sides gave the structures before and after it. Those could stop at 0.05 eV/Å, so either may be a shelf and no true minimum.", "top_above_the_reactants_eV": {"rev-vdW-DF2": 0.23, "r²SCAN+rVV10": 0.22, "optB88-vdW": 0.29, "RPBE": 0.23, "range": "0.07 eV, 29% of their mean size (0.07 eV without RPBE)"}, "top_above_the_free_molecule_eV": {"rev-vdW-DF2": -5.77, "r²SCAN+rVV10": -6.28, "optB88-vdW": -5.4, "RPBE": -4.23, "range": "2.05 eV, 38% of their mean size (0.88 eV without RPBE)", "signs": "agree"}, "reaction_energy_eV": {"rev-vdW-DF2": -0.69, "r²SCAN+rVV10": -0.75, "optB88-vdW": -0.65, "RPBE": -0.67, "range": "0.10 eV, 14% of their mean size (0.10 eV without RPBE)", "signs": "agree"}, "rates": {"about": "By transition-state theory, at kT/h over the highest in free energy of the top and the two sides, with no tunnelling, diffusion or count of equivalent paths. Where two fragments meet, a constant is per site, and is to be multiplied by both coverages. The adsorbate's atoms vibrate harmonically on a rigid slab, with imaginary modes and those under 50 cm⁻¹ raised to that, which understates the entropy of what is loosely bound.", "°C": [200, 300, 400], "forward": {"rev-vdW-DF2_zero_point_change_to_the_top_eV": -0.12, "rev-vdW-DF2_prefactor_over_the_top_at_300_°C_per_s": "1.3e+13", "log10_rate_constant_per_s": {"rev-vdW-DF2": [11.8, 12.1, 12.3], "r²SCAN+rVV10": [11.9, 12.2, 12.4], "optB88-vdW": [11.2, 11.6, 11.9], "RPBE": [11.9, 12.2, 12.4], "range": [0.7, 0.6, 0.5], "range_without_RPBE": [0.7, 0.6, 0.5]}}, "backward": {"rev-vdW-DF2_zero_point_change_to_the_top_eV": -0.01, "rev-vdW-DF2_prefactor_over_the_top_at_300_°C_per_s": "1.2e+13", "log10_rate_constant_per_s": {"rev-vdW-DF2": [3.4, 5.1, 6.3], "r²SCAN+rVV10": [2.8, 4.6, 5.9], "optB88-vdW": [3.1, 4.9, 6.2], "RPBE": [3.6, 5.3, 6.5], "range": [0.8, 0.7, 0.6], "range_without_RPBE": [0.6, 0.5, 0.4]}}, "from_the_gas": {"about": "Of an ideal gas that is trapped at every collision, and then either leaves or takes this step, on 15 sites a nm².", "collisions_per_site_and_s_at_10_Pa": [10000.0, 9200.0, 8500.0], "log10_chance_per_collision": {"rev-vdW-DF2": [0.0, 0.0, 0.0], "r²SCAN+rVV10": [0.0, 0.0, 0.0], "optB88-vdW": [0.0, 0.0, 0.0], "RPBE": [0.0, 0.0, 0.0], "range": [0.0, 0.0, 0.0], "range_without_RPBE": [0.0, 0.0, 0.0]}}}, "in_rev-vdW-DF2": {"apart": {"CH2CCHCCH*": "C to 3 Mo (×3); C to 1 Mo; C to 2 Mo; H to 1 Mo", "CHCCHCCH*": "C to 3 Mo (×4); C to 1 Mo", "H*": "H to 3 Mo"}, "along_the_path": {"before": {"eV_against_the_top_on_the_structures_mesh": -0.11, "parting_C7–H9_Å": 1.17, "bonded": "C to 3 Mo (×2); C to 1 Mo; C to 2 Mo (×2); H to 1 Mo"}, "top": {"eV_against_the_top_on_the_structures_mesh": 0.0, "parting_C7–H9_Å": 1.4, "bonded": "C to 3 Mo (×3); C to 1 Mo; C to 2 Mo; H to 1 Mo"}, "after": {"eV_against_the_top_on_the_structures_mesh": -0.84, "parting_C7–H9_Å": 2.88, "bonded": "C to 3 Mo (×4); C to 1 Mo; H to 3 Mo"}}, "at_the_top": {"bonds_to_the_slab_Å": {"C1–Mo(s)": [2.21, 2.32, 2.33], "C3–Mo(s)": [2.16, 2.21, 2.43], "C4–Mo(s)": [2.27], "C6–Mo(s)": [2.16, 2.27, 2.44], "C7–Mo(s)": [2.25, 2.28], "H9–Mo(s)": [1.85]}, "own_bonds_Å": {"C1–H2": 1.1, "C1–C3": 1.41, "C3–C4": 1.44, "C4–H5": 1.1, "C4–C6": 1.44, "C6–C7": 1.42, "C7–H8": 1.1, "C7–H9": 1.4}, "bader_charge_e": -2.08, "bader_charges_e": {"C1": -0.56, "H2": 0.06, "C3": -0.55, "C4": -0.09, "H5": 0.06, "C6": -0.51, "C7": -0.44, "H8": 0.08, "H9": -0.13}, "work_function_eV": {"clean": 4.84, "with_it": 4.35}, "d_band_centre_of_the_bonded_atoms_when_clean_eV": -0.21, "largest_move_of_a_slab_atom_Å": 0.14, "wavenumbers_cm-1": "801i 188 234 266 279 302 376 417 421 481 513 537 631 737 753 797 893 939 1023 1055 1181 1352 1377 1604 2946 3027 3027", "structure_Å": "C1 0.00 0.00 1.63; H2 -0.43 0.23 2.62; C3 1.01 -0.98 1.54; C4 1.81 -1.96 2.23; H5 2.45 -1.75 3.10; C6 1.76 -3.25 1.58; C7 1.91 -4.64 1.79; H8 1.71 -5.11 2.76; H9 3.07 -5.37 1.55; Mo(s) -0.46 -1.61 0.02; Mo(s) -1.26 0.98 0.09; Mo(s) 1.48 0.91 0.08; Mo(s) 2.41 -1.69 0.06; Mo(s) 0.52 -4.19 0.08; Mo(s) 3.38 -4.29 0.08"}}, "notes": ["No barrier was sought between the gas and its adsorbed state."], "run_times": ["a search for a fragment's poses with the learned potential PET-MAD (73 atoms): 293 s on 16 vCPUs (AMD EPYC).", "a search for a step's saddles with the learned potential PET-MAD (73 atoms): 220 s on 16 vCPUs (AMD EPYC).", "rev-vdW-DF2 search for a saddle and its ends in our DFT code, with the learned potential PET-MAD choosing the steps, 2 runs (73 atoms): 418 to 553 s each on 16 vCPUs (AMD EPYC).", "rev-vdW-DF2 relaxation of a slab in our DFT code (64 atoms): 29 s on 16 vCPUs (AMD EPYC).", "rev-vdW-DF2 single point on a slab in our DFT code, with a search for lower electronic states, 3 runs (64 to 73 atoms): 19 to 361 s each on 16 vCPUs (AMD EPYC, Intel Xeon).", "r²SCAN+rVV10 single point on a slab in our DFT code, with a search for lower electronic states, 2 runs (64 to 73 atoms): 123 to 128 s each on 16 vCPUs (AMD EPYC).", "optB88-vdW single point on a slab in our DFT code, with a search for lower electronic states, 2 runs (64 to 73 atoms): 37 to 54 s each on 16 vCPUs (AMD EPYC).", "RPBE single point on a slab in our DFT code, with a search for lower electronic states, 2 runs (64 to 73 atoms): 32 to 42 s each on 16 vCPUs (AMD EPYC).", "searches for saddles and their ends with a learned potential, and not DFT (73 atoms): 8 s on one shared H100.", "rev-vdW-DF2 force constants of an adsorbate by finite differences in our DFT code, 2 runs (73 atoms): 444 to 557 s each on 16 vCPUs (Intel Xeon)."]}